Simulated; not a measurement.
{"formula": "Zn3Al2S6", "space_group": "R3", "property": "Raman spectrum", "method": {"name": "harmonic modes at Γ, from force constants, Born charges and Raman tensors by perturbation theory in r²SCAN, with Placzek's formula for a powder's areas at 532 nm and 300 K, off resonance", "program": "The DFT code, with our own scripts for the modes, their symmetries and their areas", "known_error": "In our tests on 40 insulators, half of 110 measured Raman lines were met within 1.4%, and nine in ten within 7%; the line of largest area was the one that is measured strongest in 8 of 10 crystals (whose spectra we took from memory), and no efficiency was set against a measured one."}, "notes": ["Strongest means of largest area. Widths aren't calculated, and a narrow line may stand taller.", "Only a few kinds of bond are examined in naming a mode's motion, so it may also stretch others.", "Stability away from Γ wasn't calculated.", "The remaining notes are on the crystal's structure and ground state.", "The gap in r²SCAN is typically 20 to 30% too narrow, by our tests."], "caution": "Some of these results are doubtful; see the notes after them.", "structure": {"cell": {"a": 6.558, "c": 18.353}, "sites": [["Zn", "9b", 0.005, 0.3172, 0], ["Al", "3a", 0, 0, 0.1653], ["Al", "3a", 0, 0, 0.5019], ["S", "3a", 0, 0, 0.2898], ["S", "3a", 0, 0, 0.6268], ["S", "3a", 0, 0, 0.9505], ["S", "9b", 0.0148, 0.3352, 0.1276]], "relaxed_in": "r²SCAN", "starting_structure": "a calculated one from the Materials Project"}, "values": {"lines_allowed_by_symmetry": 20, "strongest_line_cm-1": 177, "strongest_line_percent_of_area": 27, "strongest_line_efficiency_1e-9_per_cm_per_sr": 150, "total_efficiency_1e-9_per_cm_per_sr": 550, "lines": [{"frequency_cm-1": 82, "symmetry": "E", "area_percent_of_strongest": 30, "kinetic_energy_and_motion": "Zn 51%, S 36%"}, {"frequency_cm-1": 97, "symmetry": "E", "area_percent_of_strongest": 18, "kinetic_energy_and_motion": "Zn 54%, S 36%"}, {"frequency_cm-1": 110, "symmetry": "A", "area_percent_of_strongest": 9, "kinetic_energy_and_motion": "S 45%, Zn 44%"}, {"frequency_cm-1": 116, "symmetry": "E", "area_percent_of_strongest": 3, "kinetic_energy_and_motion": "Zn 87%"}, {"frequency_cm-1": 121, "symmetry": "A", "area_percent_of_strongest": 6, "kinetic_energy_and_motion": "Zn 61%, S 26%"}, {"frequency_cm-1": 177, "symmetry": "A", "area_percent_of_strongest": 100, "kinetic_energy_and_motion": "S 66%, Zn 29%"}, {"frequency_cm-1": 194, "symmetry": "E", "area_percent_of_strongest": 26, "kinetic_energy_and_motion": "S 67%, Al 31%"}, {"frequency_cm-1": 220, "symmetry": "A", "area_percent_of_strongest": 18, "kinetic_energy_and_motion": "S 42%, Zn 33%, Al 25%"}, {"frequency_cm-1": 230, "symmetry": "A", "area_percent_of_strongest": 67, "kinetic_energy_and_motion": "S 52%, Zn 42%; stretches Zn–S"}, {"frequency_cm-1": 261, "symmetry": "E", "area_percent_of_strongest": 7, "kinetic_energy_and_motion": "S 77%, Zn 20%; stretches Zn–S"}, {"frequency_cm-1": 277, "symmetry": "E", "area_percent_of_strongest": 17, "kinetic_energy_and_motion": "S 76%, Zn 19%; stretches Zn–S"}, {"frequency_cm-1": 286, "symmetry": "A", "area_percent_of_strongest": 42, "kinetic_energy_and_motion": "S 57%, Zn 43%; stretches Zn–S"}, {"frequency_cm-1": 308, "symmetry": "E", "area_percent_of_strongest": 2, "kinetic_energy_and_motion": "S 92%; stretches Zn–S"}, {"frequency_cm-1": 343, "symmetry": "A", "area_percent_of_strongest": 17, "kinetic_energy_and_motion": "S 94%; stretches Zn–S"}, {"frequency_cm-1": 355, "symmetry": "E", "area_percent_of_strongest": 8, "kinetic_energy_and_motion": "S 81%, Zn 18%; stretches Zn–S"}, {"frequency_cm-1": 368, "symmetry": "A", "area_percent_of_strongest": "<1", "kinetic_energy_and_motion": "S 92%; stretches Al–S"}, {"frequency_cm-1": 417, "symmetry": "A", "area_percent_of_strongest": "<1", "kinetic_energy_and_motion": "Al 52%, S 47%; stretches Al–S"}, {"frequency_cm-1": 425, "symmetry": "A", "area_percent_of_strongest": "<1", "kinetic_energy_and_motion": "Al 63%, S 36%; stretches Al–S"}, {"frequency_cm-1": 430, "symmetry": "E", "area_percent_of_strongest": 2, "kinetic_energy_and_motion": "Al 69%, S 30%; stretches Al–S"}, {"frequency_cm-1": 441, "symmetry": "E", "area_percent_of_strongest": 3, "kinetic_energy_and_motion": "Al 52%, S 48%; stretches Al–S"}], "optical_modes_by_where_symmetry_allows_them": {"Raman and infrared": "10A + 10E"}, "mean_electronic_permittivity": 4.91}, "ground_state": {"method": "r²SCAN", "program": "dft", "energy_above_hull_meV_per_atom": 25, "magnetic_order": "none"}, "notes_on_the_results": {"notes": ["The line at 230 cm⁻¹ is 67% as strong as the strongest, so the calculation's error could make them change places.", "In the vibration at 177 cm⁻¹, with the largest move of an atom taken as 0.1 Å, the first-order changes of length include −0.01 to +0.06 Å for Zn–S (2.25 to 2.39 Å long, and changing most at 2.39) and 0.00 to +0.03 Å for Al–S (2.26 to 2.29 Å long, and changing most at 2.26).", "For the three strongest lines, the sites with at least 15% of the kinetic energy are: S4 (59%) and Zn (29%) in the A line at 177 cm⁻¹; Zn (42%) and S4 (30%) in the A line at 230 cm⁻¹; S3 (56%) and Zn (43%) in the A line at 286 cm⁻¹. An element's sites are numbered in the structure's order.", "Polar modes are given at their transverse frequencies, with only the Raman area that is scattered within about 15 cm⁻¹ of those. Their longitudinal and oblique waves scatter at other frequencies, up to 482 cm⁻¹, and are left out of the lines, the total and the shares."]}, "run_times": {"this_property": ["r²SCAN DFPT Γ-point phonons, permittivity and Born charges with their ground state (11 atoms, 50 k-points, further k-points of its own for the field's response): 38 s on 16 vCPUs (Intel Xeon).", "r²SCAN DFPT Raman tensors and χ⁽²⁾ with their ground state (11 atoms, 3×3×3 k-mesh, 4×4×4 k-mesh for the density and further k-points of its own for the field's response): 45 s on 16 vCPUs (AMD EPYC).", "Together these used 22 vCPU-minutes."]}}